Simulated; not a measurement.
{"material": "amorphous SiO₂/largely crystalline HfO₂ with an oxide layer of 75% Na and 25% Dy", "family": "dipole layers between amorphous silica and largely crystalline hafnia", "design": {"dopant": "Na", "codopant": "Dy", "share": 25}, "added_cations_1e14_per_cm2": {"Dy": 1.81, "Na": 5.44}, "method": "Learned potentials made this structure. NEP89 quenched the two films, and PET-MAD relaxed them, and then, with every mass set to 25 u, melted the middle of the stack at 5000 K, held it at 3200 K for 4.5 ps, cooled it to 1400 K in 9 ps and then to 100 K, and relaxed it. r²SCAN in our DFT code at 500 eV (PAW, Γ point, dipole correction) then relaxed it for up to 12 steps, towards 0.12 eV/Å. Atoms tagged 0 stayed where the potentials put them, and those tagged 2 moved as one body. The undoped stacks' and crystalline oxides' values were calculated beforehand in our DFT code, with the same PAW files. A threshold shift is the vacuum step of a blank, which is the same stack with a layer of HfO₂, less this stack's. The learned potential is poor for open 4f shells, so it melted Y in place of Dy, and only the DFT relaxation tells the two apart. There Dy is trivalent, with its 4f electrons held in the core, so their levels are left out of the gap.", "check_against_measurements": "This method missed its check: for six elements, differences between mean shifts were 0.32 V off, where 0.25 was allowed and predicting no change gives 0.44. That supports a large change's direction, and not its size. The other quantities are unchecked. Measured with Dy alone, in other stacks: about −0.25 V from a 1 nm cap, of which an unknown share reached the interface (Van Elshocht et al., Journal of Vacuum Science and Technology B 27, 209, 2009). No measured shift was compared for Na.", "limits": "There is no silicon channel, gate metal or fixed charge, and the layer was put at the interface by hand. The potentials have no explicit long-range electrostatics. PET-MAD's energies favour large dipoles more than r²SCAN's do, so it probably exaggerates differences between layers. The slab's free faces can set its gap. The melt's height is fixed by an assumed volume for each oxide, which the added thickness mostly repeats.", "note": "This is one small glass. Its step scatters from glass to glass by 0.6 to 1.2 V, depending on the layer, so only the mean of many is a prediction. A state's shares are as our DFT code divides it among the atoms, and another division would give other shares.", "caution": "Some of these results are doubtful; see the notes after them.", "zero_of_the_shifts": "The blank only adds HfO₂ to HfO₂, which should shift nothing, yet its vacuum step lies 0.26 ± 0.05 V from that of the stack with no layer, for an unknown cause. So the zero of these shifts is unsure by about that much, and those from the blank were mostly more negative than the measured ones.", "threshold_shift_of_all_cells_V": {"mean": -1.34, "standard_error": 0.082, "cells": 127, "mean_from_the_stack_with_no_layer": -1.087}, "r2SCAN": {"vacuum_step_hafnia_less_silica_eV": 0.748, "slab_gap_eV": 3.22, "highest_filled_state_shares": {"Si": 0.0, "O": 0.95, "Hf": 0.04, "Na": 0.01, "Dy": 0.0}, "lowest_empty_state_shares": {"Si": 0.25, "O": 0.65, "Hf": 0.01, "Na": 0.08, "Dy": 0.02}, "threshold_shift_V": -2.167, "largest_force_left_eV_per_angstrom": 0.902, "dopants": {"Dy": {"effective_coordination_number": 4.72, "oxygen_bond_angstrom": 2.201, "share_of_its_oxygens_on_Si": 0.4, "share_of_its_oxygens_on_Hf": 0.6}, "Na": {"effective_coordination_number": 4.0, "oxygen_bond_angstrom": 2.377, "share_of_its_oxygens_on_Si": 0.68, "share_of_its_oxygens_on_Hf": 0.5}}, "Si_O_Si_bridges": 42, "oxygens_on_one_Si": 12, "O_O_bonds": 0}, "structure_from_the_learned_potentials": {"cell_angstrom": [10.5, 10.5, 28.0], "elements": "Si O O Si Si Si Si O O Si Si O Si O O O O O O Si O O Si O O O O Si O Si O Si O O O O O O Si O O O Si O Si O Si Si O Si O Si Si O O Si O O O O O O O Si O Si O O O O O O O O O Hf Hf Hf O O O Hf O Hf O Hf O Hf Hf Hf O O O Hf O O Hf Hf O O Hf Hf O O O Hf O O Hf O O Hf O O O O O Hf Hf O O Hf O O Hf O O Hf Hf O O O O O O O O O O O Hf O O O Na Na Na Na O Dy Na O O Dy O O O Na", "tags": "00011000001101010111011001100101111101110100111110001101111001001010101012121222221222212211211211212121112211121121212211221222211121121121112211111111111111", "positions_angstrom": [[0.76, 0.581, 5.796], [4.452, 4.374, 7.962], [8.65, 3.185, 6.685], [4.556, 4.651, 12.305], [9.842, 5.369, 10.233], [4.683, 7.5, 6.495], [5.706, 1.906, 5.888], [0.191, 9.733, 6.502], [2.17, 0.05, 5.143], [8.631, 1.666, 6.096], [5.278, 8.324, 11.729], [4.456, 7.802, 10.402], [9.533, 9.768, 7.645], [10.472, 1.113, 13.746], [4.379, 6.017, 5.882], [0.452, 4.771, 11.252], [1.183, 1.844, 6.721], [6.187, 1.851, 10.637], [8.328, 5.348, 10.915], [9.248, 1.494, 14.791], [5.341, 3.475, 5.624], [5.883, 10.212, 9.064], [6.904, 6.141, 10.661], [3.704, 10.429, 7.398], [3.813, 7.754, 7.851], [4.731, 2.969, 12.36], [10.202, 6.886, 9.745], [9.352, 4.511, 7.289], [2.787, 3.875, 5.985], [1.387, 4.576, 12.683], [4.206, 8.718, 5.505], [7.894, 9.566, 15.574], [2.49, 0.518, 13.1], [4.393, 8.12, 13.024], [8.788, 3.003, 14.434], [8.168, 0.219, 10.527], [7.197, 1.58, 5.346], [5.816, 9.853, 11.601], [3.238, 4.358, 9.03], [6.673, 7.364, 11.761], [8.646, 0.603, 7.338], [3.818, 3.665, 10.337], [1.56, 3.396, 6.932], [2.054, 3.38, 8.478], [3.295, 7.428, 9.336], [2.974, 5.128, 12.385], [0.403, 8.374, 10.071], [4.63, 2.339, 10.818], [1.992, 8.298, 9.684], [7.62, 7.162, 7.644], [9.89, 1.242, 5.103], [4.726, 0.668, 8.428], [6.611, 0.214, 10.46], [1.596, 2.985, 12.915], [8.622, 8.436, 7.641], [1.552, 1.608, 13.801], [7.041, 6.735, 9.143], [3.929, 1.278, 9.737], [5.312, 5.243, 13.612], [9.582, 4.357, 8.885], [0.354, 4.46, 6.653], [10.301, 9.568, 9.087], [4.675, 0.869, 5.169], [4.265, 4.461, 6.338], [9.634, 1.339, 16.33], [3.661, 10.243, 5.773], [2.812, 5.867, 9.383], [8.454, 5.859, 7.06], [0.355, 8.662, 11.65], [5.608, 1.663, 7.505], [5.68, 5.133, 11.077], [6.298, 7.531, 6.757], [8.429, 3.694, 17.085], [6.502, 1.576, 22.895], [10.144, 8.508, 19.199], [5.064, 1.575, 21.369], [6.021, 5.034, 17.477], [10.319, 5.071, 21.365], [6.176, 10.324, 21.082], [8.947, 5.069, 22.833], [3.65, 6.831, 20.89], [10.314, 1.575, 21.366], [8.404, 5.634, 13.732], [5.061, 8.576, 21.375], [3.648, 10.328, 20.887], [7.649, 10.324, 22.467], [8.908, 3.315, 20.882], [3.604, 6.853, 18.64], [7.652, 6.823, 22.467], [7.652, 3.32, 22.465], [2.527, 4.847, 18.896], [9.806, 6.426, 16.935], [3.691, 8.58, 22.847], [9.17, 4.718, 15.574], [10.098, 5.292, 19.305], [8.902, 6.825, 20.883], [2.959, 10.388, 18.83], [9.25, 10.257, 18.544], [1.25, 8.576, 22.894], [7.485, 5.453, 18.808], [2.399, 6.825, 22.472], [8.07, 2.959, 18.845], [6.185, 3.323, 21.074], [2.435, 1.977, 18.424], [0.47, 3.855, 16.519], [4.031, 3.256, 18.736], [0.936, 3.323, 21.074], [6.508, 5.071, 22.895], [0.89, 1.88, 17.144], [4.145, 10.314, 17.315], [4.901, 5.181, 19.288], [2.401, 3.323, 22.468], [7.714, 8.297, 14.56], [2.112, 6.598, 17.062], [0.928, 6.825, 21.081], [2.368, 8.485, 18.704], [0.926, 10.326, 21.081], [8.704, 6.968, 18.782], [2.397, 10.326, 22.471], [8.943, 8.575, 22.838], [1.249, 8.491, 14.719], [5.98, 10.08, 18.305], [3.692, 1.576, 22.843], [3.657, 3.322, 20.886], [6.813, 6.549, 14.233], [6.177, 6.826, 21.084], [1.255, 5.072, 22.894], [10.313, 8.576, 21.367], [5.068, 5.072, 21.37], [6.566, 9.935, 16.377], [4.871, 6.644, 17.114], [0.97, 10.435, 17.763], [8.898, 10.326, 20.88], [7.225, 5.655, 15.915], [4.786, 1.272, 19.295], [6.503, 8.574, 22.897], [9.987, 1.719, 19.054], [4.897, 8.627, 19.277], [1.25, 1.578, 22.896], [7.564, 0.95, 18.617], [0.922, 5.225, 17.859], [0.708, 5.316, 13.906], [3.696, 5.074, 22.839], [8.942, 1.57, 22.84], [4.229, 1.52, 15.853], [3.378, 5.522, 15.456], [8.714, 2.035, 9.363], [7.473, 3.639, 12.748], [9.158, 9.314, 16.594], [2.256, 8.927, 13.021], [10.05, 7.276, 13.708], [4.354, 3.846, 16.837], [8.177, 0.304, 14.475], [0.871, 8.402, 16.828], [6.163, 3.171, 18.406], [7.631, 8.752, 18.694], [1.931, 1.77, 15.377], [9.215, 10.14, 12.396]]}, "structure_after_r2SCAN": {"cell_angstrom": [10.5, 10.5, 28.0], "elements": "Si O O Si Si Si Si O O Si Si O Si O O O O O O Si O O Si O O O O Si O Si O Si O O O O O O Si O O O Si O Si O Si Si O Si O Si Si O O Si O O O O O O O Si O Si O O O O O O O O O Hf Hf Hf O O O Hf O Hf O Hf O Hf Hf Hf O O O Hf O O Hf Hf O O Hf Hf O O O Hf O O Hf O O Hf O O O O O Hf Hf O O Hf O O Hf O O Hf Hf O O O O O O O O O O O Hf O O O Na Na Na Na O Dy Na O O Dy O O O Na", "tags": "00011000001101010111011001100101111101110100111110001101111001001010101012121222221222212211211211212121112211121121212211221222211121121121112211111111111111", "positions_angstrom": [[0.76, 0.581, 5.796], [4.452, 4.374, 7.962], [8.65, 3.185, 6.685], [4.536, 4.683, 12.234], [9.811, 5.41, 10.116], [4.683, 7.5, 6.495], [5.706, 1.906, 5.888], [0.191, 9.733, 6.502], [2.17, 0.05, 5.143], [8.631, 1.666, 6.096], [5.383, 8.364, 11.717], [4.293, 7.927, 10.519], [9.533, 9.768, 7.645], [10.444, 0.983, 13.033], [4.379, 6.017, 5.882], [0.522, 4.857, 11.022], [1.183, 1.844, 6.721], [6.131, 1.867, 10.678], [8.372, 5.439, 10.91], [9.254, 1.461, 14.114], [5.341, 3.475, 5.624], [5.882, 10.233, 9.078], [6.922, 6.147, 10.624], [3.704, 10.429, 7.398], [3.813, 7.754, 7.851], [4.667, 2.991, 12.366], [10.15, 6.903, 9.538], [9.352, 4.511, 7.289], [2.787, 3.875, 5.985], [1.342, 4.538, 12.427], [4.206, 8.718, 5.505], [7.916, 9.542, 14.973], [2.458, 0.444, 12.406], [4.631, 8.069, 13.086], [8.924, 2.976, 13.725], [8.193, 0.246, 10.507], [7.197, 1.58, 5.346], [5.817, 9.917, 11.594], [3.242, 4.362, 9.03], [6.734, 7.473, 11.522], [8.646, 0.603, 7.338], [3.814, 3.669, 10.34], [1.56, 3.396, 6.932], [2.054, 3.38, 8.478], [3.292, 7.451, 9.334], [2.923, 5.137, 12.323], [0.38, 8.327, 9.951], [4.575, 2.309, 10.836], [1.953, 8.296, 9.549], [7.62, 7.162, 7.644], [9.89, 1.242, 5.103], [4.726, 0.668, 8.428], [6.638, 0.279, 10.45], [1.538, 2.929, 12.441], [8.622, 8.436, 7.641], [1.527, 1.472, 13.218], [7.001, 6.654, 9.071], [3.892, 1.292, 9.706], [5.217, 5.302, 13.545], [9.582, 4.357, 8.885], [0.354, 4.46, 6.653], [10.304, 9.619, 9.086], [4.675, 0.869, 5.169], [4.265, 4.461, 6.338], [9.646, 1.291, 15.645], [3.661, 10.243, 5.773], [2.866, 5.88, 9.406], [8.454, 5.859, 7.06], [0.328, 8.516, 11.53], [5.608, 1.663, 7.505], [5.678, 5.155, 11.025], [6.298, 7.531, 6.757], [8.09, 3.631, 16.243], [6.57, 1.35, 22.149], [10.155, 8.2, 18.422], [5.132, 1.349, 20.623], [6.257, 4.729, 16.863], [10.388, 4.845, 20.619], [6.245, 10.098, 20.336], [9.015, 4.844, 22.087], [3.719, 6.605, 20.144], [10.382, 1.349, 20.62], [7.917, 5.561, 13.74], [5.13, 8.351, 20.629], [3.717, 10.102, 20.141], [7.718, 10.098, 21.721], [8.977, 3.089, 20.136], [3.796, 6.727, 17.854], [7.72, 6.597, 21.722], [7.721, 3.094, 21.719], [2.68, 4.649, 18.174], [10.067, 6.298, 16.253], [3.759, 8.354, 22.101], [9.161, 4.724, 14.997], [10.187, 5.065, 18.554], [8.971, 6.599, 20.137], [2.976, 10.234, 18.136], [9.254, 10.017, 17.916], [1.318, 8.35, 22.148], [7.651, 4.961, 18.392], [2.468, 6.599, 21.726], [8.146, 2.813, 18.152], [6.254, 3.098, 20.328], [2.512, 1.809, 17.706], [0.429, 3.654, 16.028], [4.099, 3.057, 17.993], [1.004, 3.097, 20.328], [6.576, 4.845, 22.149], [0.857, 1.701, 16.567], [4.14, 10.067, 16.623], [5.034, 5.058, 18.473], [2.47, 3.097, 21.722], [7.714, 8.256, 13.996], [2.326, 6.456, 16.384], [0.997, 6.599, 20.335], [2.461, 8.278, 18.103], [0.995, 10.1, 20.335], [8.669, 6.68, 17.966], [2.466, 10.1, 21.725], [9.011, 8.349, 22.092], [1.302, 8.461, 14.253], [6.022, 9.915, 17.649], [3.761, 1.35, 22.098], [3.726, 3.096, 20.14], [6.441, 6.768, 14.475], [6.246, 6.6, 20.338], [1.324, 4.846, 22.148], [10.382, 8.35, 20.621], [5.137, 4.846, 20.625], [6.531, 9.773, 15.72], [5.117, 6.448, 16.106], [0.994, 10.255, 17.185], [8.967, 10.1, 20.134], [7.566, 6.216, 16.084], [4.824, 1.033, 18.554], [6.571, 8.348, 22.152], [10.023, 1.559, 18.329], [5.022, 8.337, 18.509], [1.318, 1.352, 22.15], [7.618, 0.755, 17.926], [1.067, 5.074, 17.196], [0.54, 5.214, 13.614], [3.764, 4.848, 22.094], [9.011, 1.344, 22.094], [4.264, 1.336, 15.135], [3.449, 5.247, 14.922], [10.096, 1.411, 10.565], [7.2, 3.604, 12.578], [9.202, 9.252, 15.926], [2.385, 8.792, 12.638], [9.929, 7.28, 13.519], [4.525, 3.618, 16.122], [8.117, 0.306, 13.895], [0.961, 8.204, 16.35], [6.223, 2.9, 17.788], [7.671, 8.568, 18.014], [1.92, 1.577, 14.769], [8.892, 9.547, 12.201]]}, "notes_on_the_results": {"known_limit": "Where our DFT code holds a lanthanide's 4f shell in the core, it uses pslibrary's PAW files with an added f projector. That projector was set by agreement with VASP, so a repeat in VASP isn't wholly independent. "}, "run_times": ["melt and quench of 2 cells with the learned potential PET-MAD, 64 runs (158 atoms): 2,603 to 5,170 s each on 4 vCPUs (AMD EPYC, Intel Xeon).", "r²SCAN relaxation in our DFT code, 127 runs (158 atoms): 119 to 779 s each on 16 vCPUs (AMD EPYC, Intel Xeon).", "HSE06 single point in our DFT code, 4 runs (158 atoms): 431 to 1,361 s each on 16 vCPUs (AMD EPYC, Intel Xeon)."]}